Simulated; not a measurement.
{"property": "formation energy and charge levels of a defect in a 2D semiconductor or insulator", "host": "monolayer MoTe₂ (2H)", "formula": "MoTe2", "defect": "an adatom of Rh", "symbol": "Rh_ad", "series": ["Adatoms on monolayer MoTe₂, with what is put in changing", "Monolayers with Rh as an adatom, with the host changing"], "method": "Plane-wave PAW DFT in our DFT code, on a free-standing monolayer that repeats only in its plane, with no symmetry and no vibrations. r²SCAN+rVV10 made 93 rough relaxations in a cell of 36 sites at one k-point, from different sites, remade bonds, random moves and net spins, and from the lowest neutral shapes among 120 relaxations in a learned potential. The search had no starts from the learned potential PET-MAD. In 3,051 other cases its starts gave a neutral form over 0.1 eV (4% of a typical gap) below the other first starts' in 1.0%, and such a form of another defect in 2.4%. That test covered only neutral states. r²SCAN+rVV10 relaxed the lowest few at each charge in the main cell of 108 sites at Γ, and HSE06, which has no dispersion here, relaxed the lowest few of those, and each charge's shape at the next. r²SCAN+rVV10 also tried HSE06's lowest. rev-vdW-DF2 relaxed only r²SCAN+rVV10's lowest, or failing that HSE06's. Each of these three functionals has its own lattice, which is held. Forces were brought under 0.025 eV/Å. The charges from −2 to +2 were tried. The screened hybrid is a single point on HSE06's structure. It is r²SCAN with a share of exact exchange that follows the sheet's calculated screening, from 5% at short range to 100% at long range. Spin–orbit coupling is only in the values that name it, which are single points with any moment along the normal. Each listed charge's lowest state in the main cell was tested by our DFT code's search for lower electronic states. A charged cell is corrected to a lone defect by our own form of the dielectric-slab correction (after Komsa and others, Phys. Rev. X 4, 031044), with r²SCAN+rVV10's static polarisabilities and the far atoms' potentials.", "lab_check_and_known_error": "This kind missed its lab check for levels, sites and ionisation energies, and passed it for the type of doping. The levels were measured by tunnelling in Mo and W dichalcogenides on substrates, while these sheets are free, and are themselves uncertain by 0.1 to 0.35 eV. With spin–orbit shifts added, HSE06's one-electron levels missed 21 measured depths by 0.30 eV on average (14% of the gap, against a mark of 10%), mostly by being shallower, and ordered 87% of clearly different pairs rightly. Its charge transition levels missed 12 by 0.29 eV (15%), the screened hybrid's by 0.27 (14%), and both ordered only 55% rightly. HSE06 had the measured type of doping in 24 of 26 cases, and the site, shape or spin in 10 of 14, some of them measured on thicker crystals, and two hosts' ionisation energies missed by 3% on average. Before doubtful measurements were set aside those were 25 of 29, 10 of 15 and, for three hosts, 6%. No formation energy was checked against a measurement. In r²SCAN+rVV10, and mostly in Mo and W dichalcogenides, a cell about twice as large moved formation energies and levels by 0.02 eV on average (under 1% of the mean energy or gap), though a shallow carrier's can move by 0.2. In that functional VASP repeated 49 formation energies to 0.02 eV on average (0.7% of their mean size), and 99 levels to under 0.01 eV (0.3% of the gap). In 59 cases from across this kind, a search with three times the starts found an HSE06 state that was over 0.1 eV lower (4% of a typical gap) at 10 of 195 charges, by up to 0.85 eV, though at none in a Mo or W dichalcogenide.", "definitions": "A defect counts as named while its guests stay near their sites and no other atom leaves its own by most of a bond. Other defects of the same atoms, such as swaps, weren't searched in full. Charge transition levels are thermodynamic, between the lowest shapes and spins found at each charge, and include the weakly screened energy of charging a sheet in vacuum. Of the band gaps, only the screened hybrid's and G₀W₀'s have that energy too, so a level just beyond another method's edge (a negative depth) can be inside a free sheet's gap. The screened hybrid's depths can be a few tenths of an eV too large, as its gap is mostly wider than G₀W₀'s and lacks spin–orbit coupling. A substrate or a dielectric would narrow the gap, and make donors and acceptors shallower. A carrier spreads over the cell if its mean weight on the outer half of the atoms is over 60% of that on all. A charge that is only such a carrier isn't counted, and a method that doesn't hold a charge has no value for its levels. A defect that is positive at mid-gap acts as a donor, and one that is negative as an acceptor, while a neutral one may still be a deep trap. There two charges are given where a level lies within 0.1 eV, and a neutral defect's spread carrier counts as given up. The screening length is 2π times the in-plane polarisability. One-electron levels are Kohn–Sham eigenvalues above that method's valence band, aligned by the far atoms with no charge correction. They're among the ten bands on either side of the last filled one, less those that spread over the cell. Without spin or spin–orbit coupling each holds two electrons. HSE06's solid reservoirs have r²SCAN+rVV10's cells, which are scaled to its own minimum unless they hold layers, chains or molecules. In a limit that is rich in one of the host's elements, the monolayer sets the other's, and no further compound is considered. A method in which the monolayer is unstable against its elements has no such limits. Heights count from the bent sheet, and nearest atoms are in Å from the defect's middle, with z along the normal. Moments are Hirshfeld's. A small v is a vacancy.", "notes": ["HSE06 suits metals poorly, so its formation energies that rest on metallic Rh are less sure, though the levels don't rest on that. In HSE06, r²SCAN+rVV10 and rev-vdW-DF2 that metal has a cohesion of about 4.4, 5.8 and 6.1 eV an atom.", "In HSE06 and r²SCAN+rVV10 neutral Rh_ad is metastable, since the same atoms are lower as another defect, which is described at the end. No barrier between them was calculated, and no other neutral value is of that form.", "At the charge +2, HSE06 didn't hold a further hole at the defect.", "At the charge -2, r²SCAN+rVV10 didn't hold a further electron at the defect."], "host_values": {"lattice_constants_Å": {"HSE06": [3.512], "r²SCAN+rVV10": [3.54], "rev-vdW-DF2": [3.538]}, "bonds_in_HSE06_Å": {"Mo–Te": [2.7]}, "band_gap_eV": {"HSE06": 1.57, "screened hybrid": 1.9, "r²SCAN+rVV10": 1.17, "rev-vdW-DF2": 1.11, "r²SCAN+rVV10 with spin–orbit coupling": 1.04, "G₀W₀ from r²SCAN, on HSE06's structure": 1.67}, "valence_band_from_the_vacuum_eV": {"HSE06": -5.22, "screened hybrid": -5.4, "r²SCAN+rVV10": -5.08, "rev-vdW-DF2": -5.08, "r²SCAN+rVV10 with spin–orbit coupling": -4.95}, "static_screening_length_in_r²SCAN+rVV10_Å": 67.6, "carriers_trapped_by_the_perfect_sheet": {"about": "In the same cells and methods, the sheet with no defect was searched for a pair of holes or of electrons that traps itself, from joined atoms and broken bonds, and in HSE06 for a single carrier, from a few distortions. A positive depth means that they are lower trapped than in the band, and a negative one that the state is metastable. No barrier to trapping was calculated, and none of this was checked against a measurement.", "states": [{"carriers": "an electron", "structure_in_HSE06": "No bond is made or broken. The largest moment is 0.78 μB, on Mo.", "transition": "(0/-1)", "below_the_conduction_band_eV": {"HSE06": -0.06, "screened hybrid": 0.02}}, {"carriers": "two electrons", "structure_in_HSE06": "No bond is made or broken. The largest moment is 0.80 μB, on Mo.", "transition": "(0/-2)", "below_the_conduction_band_eV": {"HSE06": -0.33, "screened hybrid": -0.24}}]}, "formation_energy_eV_per_formula_unit": {"HSE06": -1.0, "r²SCAN+rVV10": -0.66, "rev-vdW-DF2": -0.53}}, "formation_energy_when_neutral_eV": {"caution": "Some of these results are doubtful; see the notes after them.", "from fcc Rh": {"HSE06": 2.11, "r²SCAN+rVV10": 2.71, "rev-vdW-DF2": 2.72}, "notes_on_the_results": {"caution": ["At the charge 0 the same atoms were 0.3 eV lower as another defect, in HSE06, which isn't counted."]}}, "energy_released_as_the_free_neutral_atom_joins_the_sheet_eV": {"HSE06": 2.23, "r²SCAN+rVV10": 3.08, "rev-vdW-DF2": 3.39}, "charge_with_the_Fermi_level_at_mid_gap": {"HSE06": "0", "screened hybrid": "0", "r²SCAN+rVV10": "0 or -1", "rev-vdW-DF2": "0 or -1"}, "charges_stable_within_the_gap": {"HSE06": [1, 0, -1], "screened hybrid": [1, 0, -1]}, "charge_transition_levels": [{"transition": "(+1/0)", "caution": "Some of these results are doubtful; see the notes after them.", "from_the_vacuum_eV": {"HSE06": -5.02, "screened hybrid": -5.06, "r²SCAN+rVV10": -5.09, "rev-vdW-DF2": -5.18, "r²SCAN+rVV10 with spin–orbit coupling": -5.07}, "above_the_valence_band_eV": {"HSE06": 0.19, "screened hybrid": 0.34, "r²SCAN+rVV10": -0.02, "rev-vdW-DF2": -0.1, "r²SCAN+rVV10 with spin–orbit coupling": -0.12}, "below_the_conduction_band_eV": {"HSE06": 1.38, "screened hybrid": 1.56, "r²SCAN+rVV10": 1.19, "rev-vdW-DF2": 1.2, "r²SCAN+rVV10 with spin–orbit coupling": 1.16}, "notes_on_the_results": {"caution": ["At the charge +1 the same atoms were 0.9 eV lower as another defect, in r²SCAN+rVV10's rough search, which isn't counted. At the charge 0 the same atoms were 0.3 eV lower as another defect, in HSE06, which isn't counted."]}}, {"transition": "(0/-1)", "caution": "Some of these results are doubtful; see the notes after them.", "from_the_vacuum_eV": {"HSE06": -4.24, "screened hybrid": -4.33, "r²SCAN+rVV10": -4.41, "rev-vdW-DF2": -4.51, "r²SCAN+rVV10 with spin–orbit coupling": -4.39}, "above_the_valence_band_eV": {"HSE06": 0.97, "screened hybrid": 1.07, "r²SCAN+rVV10": 0.67, "rev-vdW-DF2": 0.57, "r²SCAN+rVV10 with spin–orbit coupling": 0.55}, "below_the_conduction_band_eV": {"HSE06": 0.6, "screened hybrid": 0.84, "r²SCAN+rVV10": 0.51, "rev-vdW-DF2": 0.54, "r²SCAN+rVV10 with spin–orbit coupling": 0.48}, "notes_on_the_results": {"caution": ["At the charge 0 the same atoms were 0.3 eV lower as another defect, in HSE06, which isn't counted."]}}], "agreement_of_the_methods": "HSE06, r²SCAN+rVV10 and rev-vdW-DF2 agree on the sign of the formation energy from the elements, and span 0.61 eV, or 22% of the largest. HSE06, screened hybrid, r²SCAN+rVV10 and rev-vdW-DF2 agree on its charge at mid-gap, though a level lies close to there. From the vacuum, the 4 functionals' (+1/0) levels span 0.16 eV, or 10% of HSE06's gap. From the vacuum, the 4 functionals' (0/-1) levels span 0.27 eV, or 17% of HSE06's gap.", "states": [{"charge": 1, "method": "HSE06", "net_spin_μB": 2, "structure": "One Rh lies 1.40 Å beyond the sheet's outer plane of atoms, in line with a site of Mo along the normal, with 3 Te at 2.56 Å and 1 Mo at 3.13 Å.", "largest_moments_μB": ["Rh 1.28", "Mo 0.78", "Mo -0.05", "Mo -0.05", "Mo -0.05", "Mo -0.05", "Mo -0.05"], "Bader_charges_e": ["Rh +0.01"], "one_electron_levels_in_the_gap_eV": {"HSE06": ["1.39: up, empty, 72% on Mo, 20% on Te, 8% on Rh", "0.86 (×2): down, empty, 43% on Rh, 34% on Mo, 23% on Te"], "r²SCAN+rVV10 with spin–orbit coupling": ["0.20 (×2): empty", "0.95: empty"]}, "charge_correction_eV": 0.69, "nearest_atoms": ["Rh 0.00 0.00 3.24", "Te 0.00 2.16 1.88", "Te -1.87 -1.08 1.88", "Te 1.87 -1.08 1.88", "Mo 0.00 0.00 0.12"], "next_states_found": [{"higher_by_eV": {"HSE06": 0.23}, "net_spin_μB": 0, "structure": "One Rh lies 1.32 Å beyond the sheet's outer plane of atoms, in line with a site of Mo along the normal, with 3 Te at 2.53 Å and 1 Mo at 3.05 Å."}]}, {"charge": 0, "method": "HSE06", "net_spin_μB": 1, "structure": "One Rh lies 1.23 Å beyond the sheet's outer plane of atoms, in line with a site of Mo along the normal, with 3 Te at 2.50 (×2) and 2.52 Å and 1 Mo at 2.92 Å.", "largest_moments_μB": ["Rh 0.69", "Mo 0.38", "Mo -0.06", "Mo -0.05", "Mo -0.05"], "Bader_charges_e": ["Rh -0.24"], "one_electron_levels_in_the_gap_eV": {"HSE06": ["0.01: down, filled, 61% on Mo, 27% on Te, 12% on Rh", "0.11: down, filled, 43% on Mo, 29% on Rh, 28% on Te", "1.13: down, empty, 40% on Rh, 38% on Mo, 22% on Te"], "r²SCAN+rVV10 with spin–orbit coupling": ["0.08: filled", "0.35: empty"]}, "nearest_atoms": ["Rh 0.00 0.00 3.10", "Te 1.86 -1.15 1.90", "Te -0.07 2.19 1.91", "Te -1.93 -1.11 1.94", "Mo -0.03 -0.01 0.18"]}, {"charge": -1, "method": "HSE06", "net_spin_μB": 0, "structure": "One Rh lies 1.16 Å beyond the sheet's outer plane of atoms, in line with a site of Mo along the normal, with 3 Te at 2.46 Å and 1 Mo at 2.85 Å.", "Bader_charges_e": ["Rh -0.46"], "one_electron_levels_in_the_gap_eV": {"HSE06": ["0.26: filled, 37% on Mo, 34% on Te, 30% on Rh", "0.31 (×2): filled, 39% on Mo, 34% on Rh, 26% on Te"], "r²SCAN+rVV10 with spin–orbit coupling": ["0.15 (×2): filled", "0.22 (×4): filled"]}, "charge_correction_eV": 0.66, "nearest_atoms": ["Rh 0.00 0.00 3.02", "Te 0.00 2.20 1.92", "Te 1.90 -1.10 1.92", "Te -1.90 -1.10 1.91", "Mo 0.00 0.00 0.17"]}], "lowest_neutral_shapes_of_the_search": [{"method": "r²SCAN+rVV10, roughly, in the small cell", "above_the_lowest_eV": 0.0, "net_spin_μB": 1, "structure": "One Rh lies 1.18 Å beyond the sheet's outer plane of atoms, in line with a site of Mo along the normal, with 3 Te at 2.48 (×2) and 2.50 Å and 1 Mo at 2.89 Å."}, {"method": "r²SCAN+rVV10, roughly, in the small cell", "above_the_lowest_eV": 0.61, "net_spin_μB": 1, "structure": "One Rh lies 1.77 Å from the sheet's middle plane, in a hollow, with 3 Te at 2.42 Å and 3 Mo at 2.74 and 2.78 (×2) Å."}, {"method": "r²SCAN+rVV10, roughly, in the small cell", "above_the_lowest_eV": 0.64, "net_spin_μB": 1, "structure": "One Rh lies 1.65 Å beyond the sheet's outer plane of atoms, in a hollow, with 3 Te at 2.58 (×2) and 2.60 Å."}], "the_same_neutral_atoms_as_another_defect": {"lower_by_eV": {"HSE06": 0.33, "r²SCAN+rVV10": 0.65}, "method": "HSE06", "net_spin_μB": 1, "structure": "One Rh lies 0.36 Å from the sheet's middle plane, in a hollow, with 3 Mo at 2.46 Å and 6 Te at 2.60 (×3) and 2.86 (×3) Å."}, "run_times": ["r²SCAN+rVV10 single point in our DFT code (36 atoms): 14 s on 4 vCPUs (AMD EPYC).", "r²SCAN+rVV10 rough relaxations of the search, up to eight in turn, in our DFT code, 16 runs (37 atoms): 105 to 6,173 s each on 4 vCPUs (AMD EPYC 9755).", "relaxations with a learned potential, and not DFT (37 atoms): 7 s on one shared H100.", "r²SCAN+rVV10 single point in our DFT code, 5 runs (108 to 109 atoms): 43 to 373 s each on 16 vCPUs (AMD EPYC, AMD EPYC 9755, Intel Xeon 6975P-C).", "r²SCAN+rVV10 relaxation in our DFT code, 8 runs (109 atoms): 149 to 660 s each on 16 vCPUs (AMD EPYC 9755, Intel Xeon 6975P-C).", "HSE06 single point in our DFT code (108 atoms): 14 s on one H100.", "HSE06 relaxation in our DFT code, 8 runs (109 atoms): 14 to 40 s each on one H100.", "r²SCAN+rVV10 search for a lower electronic state in our DFT code, 4 runs (109 atoms): 725 to 1,197 s each on 16 vCPUs (AMD EPYC 9755).", "HSE06 search for a lower electronic state in our DFT code, 4 runs (109 atoms): 56 to 88 s each on one H100.", "screened hybrid single point in our DFT code (108 atoms): 31 s on one H200.", "screened hybrid single point with a search for a lower electronic state in our DFT code, 3 runs (109 atoms): 53 to 208 s each on one H100.", "rev-vdW-DF2 single point in our DFT code (108 atoms): 26 s on 16 vCPUs (AMD EPYC).", "rev-vdW-DF2 relaxation with a search for a lower electronic state in our DFT code, 3 runs (109 atoms): 144 to 531 s each on 16 vCPUs (AMD EPYC 9755).", "r²SCAN+rVV10 spin–orbit single point in our DFT code (108 atoms): 15 s on one H200.", "r²SCAN+rVV10 spin–orbit single point with a search for a lower electronic state in our DFT code, 3 runs (109 atoms): 25 to 72 s each on one H100."]}